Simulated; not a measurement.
{"material": "amorphous Hf₀.₈Al₀.₂O₁.₉ on 4H-SiC", "family": "amorphous insulators on GaN and silicon carbide", "design": {"channel": "4H-SiC", "host": "Hf", "guest": "Al", "share": 0.2, "nitrogen": 0}, "what": "one periodic stack of amorphous Hf₀.₈Al₀.₂O₁.₉ and 4H-SiC(0001), with two interfaces", "formula": "Al6Hf24C120H24O69Si120", "method": "Quenched from the melt with the learned potential PET-MAD, and partly relaxed in r²SCAN with the channel's inner planes held. The barriers use this stack's line-up, HSE06 edges for the channel, and dielectric-dependent PBE0 edges for the vibrating glass. The channel is two mirrored halves, whose backs are capped with hydrogen and face each other across a gap.", "check_against_measurements": {"summary": "Barriers for holes were compared with 18 photoemission values from three groups, mostly of simple oxides on GaN. A change of insulator within one group's values was 0.63 eV off, against 1.03 eV for predicting no change, but among the metal oxides alone it was hardly better than predicting no change. Barriers for electrons failed the same check (1.6 eV off, no better than no change), and oxynitrides, the interface's own dipole and the other properties are unchecked.", "properties": {"barrier for holes": {"bar": "missed, with an error in a change of 0.63 eV, where 0.5 was allowed and predicting no change gives 1.03", "least_change_taken_as_resolved": "0.65 eV"}}, "failed": {"barrier for electrons": "an error in a change of 1.63 eV, against a bar of 0.50 and 1.60 for predicting no change"}}, "known_limit": "Against 12 measured cases on GaN and SiC, ten of this method's conduction edges were within about 0.8 eV, as often high as low. MgO's was about 3 eV too low, and that of an oxide of Al and Ti 1.5 eV too high. So a change in the barrier for electrons between insulators was no better than predicting none.", "caveats": ["By our own rule, a cell is partly crystallised if its cations' strongest Bragg peak is over half a perfect crystal's. Glassy ones have 0.15 to 0.4 of it, and some lie between.", "The hybrid's gaps of these glasses can miss those of real films by about 2 eV either way. Silica's is 9.9 eV against a measured 8.9 (Afanas'ev and Stesmans, 2000), and MgO's barriers on GaN are 2.3 eV for holes and 0.1 for electrons, against a measured 1.2 and 2.8 (Supardan and colleagues, 2019)."], "against_photoemission": "This very pair wasn't compared. In the check's HfO₂ on 4H-SiC, the insulator's conduction edge over the channel's valence edge is 0.23 eV above one group's measured value, and the barrier for holes is 0.57 eV above one group's measured value. This design may miss by another amount.", "quench_ps": 13.8, "partly_crystallised": false, "strongest_bragg_peak_of_the_cations": 0.302, "barriers_ev": {"electrons": 1.338, "holes": 1.915}, "r2scan_gap_at_one_k_point_ev": 2.661, "largest_force_left_ev_angstrom": 0.087, "structure_from_learned_potential": {"lattice_angstrom": [[9.228, 5.328, 0.0], [-9.228, 5.328, 0.0], [0.0, 0.0, 42.733]], "sites_fractional": [["Si", 0.0018, 0.5031, 0.6419], ["Si", 0.1667, 0.8375, 0.6406], ["Si", 0.0037, 0.0012, 0.6383], ["Si", 0.1663, 0.3331, 0.6409], ["Si", 0.3365, 0.6729, 0.6413], ["Si", 0.3359, 0.1695, 0.6425], ["Si", 0.4973, 0.502, 0.6442], ["Si", 0.6697, 0.8349, 0.6408], ["Si", 0.5028, 0.0049, 0.642], ["Si", 0.6713, 0.3397, 0.6434], ["Si", 0.8345, 0.6677, 0.6405], ["Si", 0.8335, 0.1669, 0.6423], ["C", 0.1685, 0.6703, 0.627], ["C", 0.3354, 0.0031, 0.6275], ["C", 0.1711, 0.1691, 0.6257], ["C", 0.3334, 0.5036, 0.6276], ["C", 0.5029, 0.8381, 0.6267], ["C", 0.5015, 0.3365, 0.6286], ["C", 0.6656, 0.6658, 0.6273], ["C", 0.8355, 0.0019, 0.6264], ["C", 0.6678, 0.1704, 0.6277], ["C", 0.8358, 0.5019, 0.6266], ["C", 0.0006, 0.8332, 0.6251], ["C", 0.9997, 0.3351, 0.6274], ["Si", 0.1667, 0.667, 0.5825], ["Si", 0.3338, 0.0008, 0.5826], ["Si", 0.168, 0.1673, 0.582], ["Si", 0.3336, 0.5008, 0.5829], ["Si", 0.5004, 0.8343, 0.5825], ["Si", 0.5002, 0.3341, 0.5834], ["Si", 0.6659, 0.6659, 0.5828], ["Si", 0.8334, 0.0004, 0.5823], ["Si", 0.6668, 0.1675, 0.583], ["Si", 0.8335, 0.4999, 0.5825], ["Si", 1.0, 0.8328, 0.5816], ["Si", 0.9996, 0.3336, 0.5828], ["C", 0.1667, 0.5, 0.5678], ["C", 0.3333, 0.8333, 0.5678], ["C", 0.1667, 1.0, 0.5678], ["C", 0.3333, 0.3333, 0.5678], ["C", 0.5, 0.6667, 0.5678], ["C", 0.5, 0.1667, 0.5678], ["C", 0.6667, 0.5, 0.5678], ["C", 0.8333, 0.8333, 0.5678], ["C", 0.6667, 1.0, 0.5678], ["C", 0.8333, 0.3333, 0.5678], ["C", 0.0, 0.6667, 0.5678], ["C", 0.0, 0.1667, 0.5678], ["Si", 0.1667, 0.5, 0.5235], ["Si", 0.3333, 0.8333, 0.5235], ["Si", 0.1667, 1.0, 0.5235], ["Si", 0.3333, 0.3333, 0.5235], ["Si", 0.5, 0.6667, 0.5235], ["Si", 0.5, 0.1667, 0.5235], ["Si", 0.6667, 0.5, 0.5235], ["Si", 0.8333, 0.8333, 0.5235], ["Si", 0.6667, 1.0, 0.5235], ["Si", 0.8333, 0.3333, 0.5235], ["Si", 0.0, 0.6667, 0.5235], ["Si", 0.0, 0.1667, 0.5235], ["C", 0.1667, 0.6667, 0.5087], ["C", 0.3333, 0.0, 0.5087], ["C", 0.1667, 0.1667, 0.5087], ["C", 0.3333, 0.5, 0.5087], ["C", 0.5, 0.8333, 0.5087], ["C", 0.5, 0.3333, 0.5087], ["C", 0.6667, 0.6667, 0.5087], ["C", 0.8333, 0.0, 0.5087], ["C", 0.6667, 0.1667, 0.5087], ["C", 0.8333, 0.5, 0.5087], ["C", 0.0, 0.8333, 0.5087], ["C", 0.0, 0.3333, 0.5087], ["Si", 0.1667, 0.6667, 0.4645], ["Si", 0.3333, 0.0, 0.4645], ["Si", 0.1667, 0.1667, 0.4645], ["Si", 0.3333, 0.5, 0.4645], ["Si", 0.5, 0.8333, 0.4645], ["Si", 0.5, 0.3333, 0.4645], ["Si", 0.6667, 0.6667, 0.4645], ["Si", 0.8333, 0.0, 0.4645], ["Si", 0.6667, 0.1667, 0.4645], ["Si", 0.8333, 0.5, 0.4645], ["Si", 0.0, 0.8333, 0.4645], ["Si", 0.0, 0.3333, 0.4645], ["C", 1.0, 0.5, 0.4499], ["C", 0.1667, 0.8333, 0.4499], ["C", 0.0, 0.0, 0.4499], ["C", 0.1667, 0.3333, 0.4499], ["C", 0.3333, 0.6667, 0.4499], ["C", 0.3333, 0.1667, 0.4499], ["C", 0.5, 0.5, 0.4499], ["C", 0.6667, 0.8333, 0.4499], ["C", 0.5, 1.0, 0.4499], ["C", 0.6667, 0.3333, 0.4499], ["C", 0.8333, 0.6667, 0.4499], ["C", 0.8333, 0.1667, 0.4499], ["Si", 1.0, 0.5, 0.4056], ["Si", 0.1667, 0.8333, 0.4056], ["Si", 0.0, 0.0, 0.4056], ["Si", 0.1667, 0.3333, 0.4056], ["Si", 0.3333, 0.6667, 0.4056], ["Si", 0.3333, 0.1667, 0.4056], ["Si", 0.5, 0.5, 0.4056], ["Si", 0.6667, 0.8333, 0.4056], ["Si", 0.5, 1.0, 0.4056], ["Si", 0.6667, 0.3333, 0.4056], ["Si", 0.8333, 0.6667, 0.4056], ["Si", 0.8333, 0.1667, 0.4056], ["C", 0.1667, 0.6667, 0.3909], ["C", 0.3333, 0.0, 0.3909], ["C", 0.1667, 0.1667, 0.3909], ["C", 0.3333, 0.5, 0.3909], ["C", 0.5, 0.8333, 0.3909], ["C", 0.5, 0.3333, 0.3909], ["C", 0.6667, 0.6667, 0.3909], ["C", 0.8333, 0.0, 0.3909], ["C", 0.6667, 0.1667, 0.3909], ["C", 0.8333, 0.5, 0.3909], ["C", 0.0, 0.8333, 0.3909], ["C", 0.0, 0.3333, 0.3909], ["H", 0.1667, 0.6667, 0.3658], ["H", 0.3333, 0.0, 0.3658], ["H", 0.1667, 0.1667, 0.3658], ["H", 0.3333, 0.5, 0.3658], ["H", 0.5, 0.8333, 0.3658], ["H", 0.5, 0.3333, 0.3658], ["H", 0.6667, 0.6667, 0.3658], ["H", 0.8333, 0.0, 0.3658], ["H", 0.6667, 0.1667, 0.3658], ["H", 0.8333, 0.5, 0.3658], ["H", 0.0, 0.8333, 0.3658], ["H", 0.0, 0.3333, 0.3658], ["Si", 0.9907, 0.493, 0.001], ["Si", 0.1602, 0.8293, 0.0006], ["Si", 0.9977, 0.9958, 0.0005], ["Si", 0.1666, 0.3346, 1.0], ["Si", 0.3297, 0.6635, 0.0018], ["Si", 0.3319, 0.1687, 0.0003], ["Si", 0.4999, 0.5004, 0.0008], ["Si", 0.6624, 0.8318, 0.0], ["Si", 0.4951, 0.9964, 0.9995], ["Si", 0.6633, 0.3276, 0.9983], ["Si", 0.8317, 0.6668, 0.9985], ["Si", 0.8291, 0.1636, 0.0006], ["C", 0.1611, 0.6622, 0.0146], ["C", 0.3291, 0.9982, 0.0139], ["C", 0.1637, 0.1652, 0.0142], ["C", 0.3324, 0.4995, 0.0157], ["C", 0.4968, 0.8316, 0.0147], ["C", 0.5002, 0.3323, 0.0145], ["C", 0.6665, 0.6679, 0.0142], ["C", 0.8309, 0.9977, 0.0143], ["C", 0.6626, 0.1629, 0.0146], ["C", 0.8268, 0.4969, 0.0138], ["C", 0.9971, 0.8311, 0.0154], ["C", 0.9968, 0.3302, 0.0146], ["Si", 0.1654, 0.6657, 0.0591], ["Si", 0.3326, 0.9999, 0.0587], ["Si", 0.1662, 0.1664, 0.0588], ["Si", 0.3332, 0.4999, 0.0594], ["Si", 0.4998, 0.8332, 0.0591], ["Si", 0.5006, 0.3332, 0.0588], ["Si", 0.667, 0.6672, 0.0587], ["Si", 0.8329, 0.9995, 0.0589], ["Si", 0.6658, 0.1662, 0.0588], ["Si", 0.8316, 0.4994, 0.0585], ["Si", 0.9995, 0.8329, 0.0591], ["Si", 0.9995, 0.3328, 0.059], ["C", 0.1667, 0.5, 0.0735], ["C", 0.3333, 0.8333, 0.0735], ["C", 0.1667, 1.0, 0.0735], ["C", 0.3333, 0.3333, 0.0735], ["C", 0.5, 0.6667, 0.0735], ["C", 0.5, 0.1667, 0.0735], ["C", 0.6667, 0.5, 0.0735], ["C", 0.8333, 0.8333, 0.0735], ["C", 0.6667, 1.0, 0.0735], ["C", 0.8333, 0.3333, 0.0735], ["C", 0.0, 0.6667, 0.0735], ["C", 0.0, 0.1667, 0.0735], ["Si", 0.1667, 0.5, 0.1178], ["Si", 0.3333, 0.8333, 0.1178], ["Si", 0.1667, 1.0, 0.1178], ["Si", 0.3333, 0.3333, 0.1178], ["Si", 0.5, 0.6667, 0.1178], ["Si", 0.5, 0.1667, 0.1178], ["Si", 0.6667, 0.5, 0.1178], ["Si", 0.8333, 0.8333, 0.1178], ["Si", 0.6667, 1.0, 0.1178], ["Si", 0.8333, 0.3333, 0.1178], ["Si", 0.0, 0.6667, 0.1178], ["Si", 0.0, 0.1667, 0.1178], ["C", 0.1667, 0.6667, 0.1326], ["C", 0.3333, 0.0, 0.1326], ["C", 0.1667, 0.1667, 0.1326], ["C", 0.3333, 0.5, 0.1326], ["C", 0.5, 0.8333, 0.1326], ["C", 0.5, 0.3333, 0.1326], ["C", 0.6667, 0.6667, 0.1326], ["C", 0.8333, 0.0, 0.1326], ["C", 0.6667, 0.1667, 0.1326], ["C", 0.8333, 0.5, 0.1326], ["C", 0.0, 0.8333, 0.1326], ["C", 0.0, 0.3333, 0.1326], ["Si", 0.1667, 0.6667, 0.1768], ["Si", 0.3333, 0.0, 0.1768], ["Si", 0.1667, 0.1667, 0.1768], ["Si", 0.3333, 0.5, 0.1768], ["Si", 0.5, 0.8333, 0.1768], ["Si", 0.5, 0.3333, 0.1768], ["Si", 0.6667, 0.6667, 0.1768], ["Si", 0.8333, 0.0, 0.1768], ["Si", 0.6667, 0.1667, 0.1768], ["Si", 0.8333, 0.5, 0.1768], ["Si", 0.0, 0.8333, 0.1768], ["Si", 0.0, 0.3333, 0.1768], ["C", 1.0, 0.5, 0.1914], ["C", 0.1667, 0.8333, 0.1914], ["C", 0.0, 0.0, 0.1914], ["C", 0.1667, 0.3333, 0.1914], ["C", 0.3333, 0.6667, 0.1914], ["C", 0.3333, 0.1667, 0.1914], ["C", 0.5, 0.5, 0.1914], ["C", 0.6667, 0.8333, 0.1914], ["C", 0.5, 1.0, 0.1914], ["C", 0.6667, 0.3333, 0.1914], ["C", 0.8333, 0.6667, 0.1914], ["C", 0.8333, 0.1667, 0.1914], ["Si", 1.0, 0.5, 0.2357], ["Si", 0.1667, 0.8333, 0.2357], ["Si", 0.0, 0.0, 0.2357], ["Si", 0.1667, 0.3333, 0.2357], ["Si", 0.3333, 0.6667, 0.2357], ["Si", 0.3333, 0.1667, 0.2357], ["Si", 0.5, 0.5, 0.2357], ["Si", 0.6667, 0.8333, 0.2357], ["Si", 0.5, 1.0, 0.2357], ["Si", 0.6667, 0.3333, 0.2357], ["Si", 0.8333, 0.6667, 0.2357], ["Si", 0.8333, 0.1667, 0.2357], ["C", 0.1667, 0.6667, 0.2504], ["C", 0.3333, 0.0, 0.2504], ["C", 0.1667, 0.1667, 0.2504], ["C", 0.3333, 0.5, 0.2504], ["C", 0.5, 0.8333, 0.2504], ["C", 0.5, 0.3333, 0.2504], ["C", 0.6667, 0.6667, 0.2504], ["C", 0.8333, 0.0, 0.2504], ["C", 0.6667, 0.1667, 0.2504], ["C", 0.8333, 0.5, 0.2504], ["C", 0.0, 0.8333, 0.2504], ["C", 0.0, 0.3333, 0.2504], ["H", 0.1667, 0.6667, 0.2755], ["H", 0.3333, 0.0, 0.2755], ["H", 0.1667, 0.1667, 0.2755], ["H", 0.3333, 0.5, 0.2755], ["H", 0.5, 0.8333, 0.2755], ["H", 0.5, 0.3333, 0.2755], ["H", 0.6667, 0.6667, 0.2755], ["H", 0.8333, 0.0, 0.2755], ["H", 0.6667, 0.1667, 0.2755], ["H", 0.8333, 0.5, 0.2755], ["H", 0.0, 0.8333, 0.2755], ["H", 0.0, 0.3333, 0.2755], ["Hf", 0.8137, 0.3047, 0.9257], ["O", 0.3565, 0.8635, 0.7326], ["O", 0.752, 0.7517, 0.8285], ["Hf", 0.1433, 0.6346, 0.9353], ["Hf", 0.4841, 0.5122, 0.7288], ["O", 0.9633, 0.3257, 0.8541], ["Hf", 0.8045, 0.8869, 0.8619], ["O", 0.619, 0.0983, 0.796], ["O", 0.6635, 0.3052, 0.9594], ["Hf", 0.585, 0.3333, 0.8652], ["O", 0.0512, 0.4541, 0.9064], ["O", 0.845, 0.3289, 0.7344], ["O", 0.4815, 0.5018, 0.6821], ["O", 0.4791, 0.6919, 0.7384], ["O", 0.9203, 0.6256, 0.8321], ["O", 0.0012, 0.6912, 0.7253], ["O", 0.1655, 0.2258, 0.9062], ["Hf", 0.4121, 0.0813, 0.7193], ["O", 0.3264, 0.7842, 0.9089], ["Hf", 0.7344, 0.2932, 0.7773], ["O", 0.9129, 0.8862, 0.907], ["O", 0.9395, 0.3016, 0.7902], ["O", 0.0317, 0.8503, 0.7957], ["O", 0.9001, 0.0277, 0.7882], ["Al", 0.101, 0.7786, 0.8231], ["O", 0.1905, 0.3149, 0.8518], ["O", 0.7887, 0.4366, 0.8914], ["O", 0.1574, 0.6768, 0.8586], ["O", 0.1663, 0.2235, 0.7938], ["Hf", 0.6868, 0.9649, 0.7919], ["Hf", 0.3429, 0.3701, 0.9326], ["O", 0.2492, 0.0843, 0.7406], ["O", 0.4972, 0.5024, 0.9633], ["O", 0.7008, 0.3633, 0.8253], ["O", 0.1733, 0.5606, 0.7438], ["O", 0.6636, 0.8348, 0.6789], ["O", 0.771, 0.0273, 0.8377], ["Hf", 0.5389, 0.858, 0.7088], ["Hf", 0.8352, 0.9961, 0.9324], ["O", 0.3434, 0.1865, 0.9617], ["Hf", 0.1695, 0.6797, 0.708], ["O", 0.5646, 0.2233, 0.7445], ["Hf", 0.3621, 0.389, 0.8176], ["Hf", 0.1495, 0.1616, 0.7077], ["O", 0.3409, 0.6957, 0.6802], ["O", 0.1693, 0.9165, 0.853], ["O", 0.2817, 0.0093, 0.9038], ["Hf", 0.3357, 0.7043, 0.7772], ["O", 0.1825, 0.346, 0.9624], ["Hf", 0.7209, 0.5642, 0.8086], ["Al", 0.9842, 0.8138, 0.9372], ["O", 0.6231, 0.1721, 0.9034], ["Hf", 0.8118, 0.4969, 0.7162], ["O", 0.6869, 0.3582, 0.6812], ["Hf", 0.962, 0.5091, 0.862], ["Al", 0.0687, 0.305, 0.8868], ["Hf", 0.213, 0.1153, 0.8709], ["O", 0.1396, 0.8113, 0.962], ["Al", 0.986, 0.8259, 0.7], ["O", 0.8254, 0.1585, 0.9619], ["O", 0.1579, 0.8414, 0.6799], ["O", 0.8934, 0.1737, 0.9062], ["O", 0.0185, 0.9921, 0.6763], ["O", 0.5554, 0.4867, 0.8468], ["O", 0.4541, 0.2966, 0.9048], ["O", 0.8442, 0.6803, 0.9608], ["O", 0.5008, 0.0065, 0.6816], ["O", 0.6818, 0.5638, 0.7286], ["Hf", 0.4822, 0.7486, 0.9253], ["O", 0.9775, 0.4812, 0.9621], ["O", 0.3812, 0.2167, 0.8418], ["O", 0.9862, 0.9773, 0.9616], ["O", 0.0488, 0.7247, 0.9094], ["O", 0.665, 0.8728, 0.9], ["O", 0.0117, 0.5189, 0.6807], ["O", 0.5181, 0.4759, 0.7849], ["O", 0.3951, 0.5541, 0.9099], ["Hf", 0.9873, 0.1896, 0.8238], ["O", 0.1602, 0.3111, 0.6782], ["O", 0.849, 0.6761, 0.6787], ["O", 0.6571, 0.8425, 0.9607], ["O", 0.2782, 0.3487, 0.7363], ["O", 0.6895, 0.0085, 0.7384], ["O", 0.0023, 0.1925, 0.733], ["O", 0.2263, 0.7664, 0.7992], ["O", 0.5176, 0.7825, 0.8001], ["Al", 0.8344, 0.1686, 0.7196], ["O", 0.826, 0.155, 0.6799], ["O", 0.9807, 0.9363, 0.7299], ["Hf", 0.0643, 0.0066, 0.7714], ["Hf", 0.1196, 0.3667, 0.7615], ["O", 0.4847, 0.9926, 0.9612], ["O", 0.7975, 0.5028, 0.7716], ["O", 0.3318, 0.1616, 0.6821], ["Al", 0.2105, 0.8304, 0.8839], ["Hf", 0.4558, 0.1242, 0.9311], ["O", 0.3236, 0.6686, 0.9628], ["O", 0.0101, 0.0438, 0.8533], ["O", 0.2706, 0.5013, 0.7954]]}, "structure_after_r2scan": {"lattice_angstrom": [[9.228, 5.328, 0.0], [-9.228, 5.328, 0.0], [0.0, 0.0, 42.733]], "sites_fractional": [["Si", 0.0028, 0.5022, 0.6419], ["Si", 0.1672, 0.8364, 0.6405], ["Si", 0.0036, 0.0001, 0.6384], ["Si", 0.1668, 0.3315, 0.6409], ["Si", 0.3368, 0.6718, 0.6411], ["Si", 0.3369, 0.1684, 0.6421], ["Si", 0.4982, 0.5009, 0.6436], ["Si", 0.67, 0.8339, 0.6404], ["Si", 0.5038, 0.004, 0.6416], ["Si", 0.6722, 0.3389, 0.643], ["Si", 0.8353, 0.6671, 0.6403], ["Si", 0.8343, 0.1663, 0.6421], ["C", 0.1689, 0.6695, 0.6269], ["C", 0.3359, 0.0019, 0.6273], ["C", 0.1712, 0.1677, 0.6257], ["C", 0.3336, 0.5024, 0.6275], ["C", 0.5033, 0.8371, 0.6266], ["C", 0.5023, 0.3357, 0.6283], ["C", 0.6665, 0.6652, 0.6272], ["C", 0.8359, 0.0013, 0.6263], ["C", 0.6688, 0.1698, 0.6275], ["C", 0.8366, 0.5015, 0.6265], ["C", 0.0011, 0.8328, 0.625], ["C", 0.0005, 0.3343, 0.6274], ["Si", 0.1667, 0.6669, 0.5825], ["Si", 0.3339, 0.0005, 0.5826], ["Si", 0.168, 0.167, 0.5821], ["Si", 0.3334, 0.5005, 0.5829], ["Si", 0.5004, 0.8341, 0.5824], ["Si", 0.5003, 0.3338, 0.5833], ["Si", 0.6661, 0.6657, 0.5827], ["Si", 0.8336, 0.0003, 0.5823], ["Si", 0.667, 0.1674, 0.583], ["Si", 0.8338, 0.4998, 0.5826], ["Si", 0.0001, 0.8327, 0.5817], ["Si", 0.9997, 0.3335, 0.5829], ["C", 0.1667, 0.5, 0.5678], ["C", 0.3333, 0.8333, 0.5678], ["C", 0.1667, 1.0, 0.5678], ["C", 0.3333, 0.3333, 0.5678], ["C", 0.5, 0.6667, 0.5678], ["C", 0.5, 0.1667, 0.5678], ["C", 0.6667, 0.5, 0.5678], ["C", 0.8333, 0.8333, 0.5678], ["C", 0.6667, 1.0, 0.5678], ["C", 0.8333, 0.3333, 0.5678], ["C", 0.0, 0.6667, 0.5678], ["C", 0.0, 0.1667, 0.5678], ["Si", 0.1667, 0.5, 0.5235], ["Si", 0.3333, 0.8333, 0.5235], ["Si", 0.1667, 1.0, 0.5235], ["Si", 0.3333, 0.3333, 0.5235], ["Si", 0.5, 0.6667, 0.5235], ["Si", 0.5, 0.1667, 0.5235], ["Si", 0.6667, 0.5, 0.5235], ["Si", 0.8333, 0.8333, 0.5235], ["Si", 0.6667, 1.0, 0.5235], ["Si", 0.8333, 0.3333, 0.5235], ["Si", 0.0, 0.6667, 0.5235], ["Si", 0.0, 0.1667, 0.5235], ["C", 0.1667, 0.6667, 0.5087], ["C", 0.3333, 0.0, 0.5087], ["C", 0.1667, 0.1667, 0.5087], ["C", 0.3333, 0.5, 0.5087], ["C", 0.5, 0.8333, 0.5087], ["C", 0.5, 0.3333, 0.5087], ["C", 0.6667, 0.6667, 0.5087], ["C", 0.8333, 0.0, 0.5087], ["C", 0.6667, 0.1667, 0.5087], ["C", 0.8333, 0.5, 0.5087], ["C", 0.0, 0.8333, 0.5087], ["C", 0.0, 0.3333, 0.5087], ["Si", 0.1667, 0.6667, 0.4645], ["Si", 0.3333, 0.0, 0.4645], ["Si", 0.1667, 0.1667, 0.4645], ["Si", 0.3333, 0.5, 0.4645], ["Si", 0.5, 0.8333, 0.4645], ["Si", 0.5, 0.3333, 0.4645], ["Si", 0.6667, 0.6667, 0.4645], ["Si", 0.8333, 0.0, 0.4645], ["Si", 0.6667, 0.1667, 0.4645], ["Si", 0.8333, 0.5, 0.4645], ["Si", 0.0, 0.8333, 0.4645], ["Si", 0.0, 0.3333, 0.4645], ["C", 1.0, 0.5, 0.4499], ["C", 0.1667, 0.8333, 0.4499], ["C", 0.0, 0.0, 0.4499], ["C", 0.1667, 0.3333, 0.4499], ["C", 0.3333, 0.6667, 0.4499], ["C", 0.3333, 0.1667, 0.4499], ["C", 0.5, 0.5, 0.4499], ["C", 0.6667, 0.8333, 0.4499], ["C", 0.5, 1.0, 0.4499], ["C", 0.6667, 0.3333, 0.4499], ["C", 0.8333, 0.6667, 0.4499], ["C", 0.8333, 0.1667, 0.4499], ["Si", 1.0, 0.5, 0.4056], ["Si", 0.1667, 0.8333, 0.4056], ["Si", 0.0, 0.0, 0.4056], ["Si", 0.1667, 0.3333, 0.4056], ["Si", 0.3333, 0.6667, 0.4056], ["Si", 0.3333, 0.1667, 0.4056], ["Si", 0.5, 0.5, 0.4056], ["Si", 0.6667, 0.8333, 0.4056], ["Si", 0.5, 1.0, 0.4056], ["Si", 0.6667, 0.3333, 0.4056], ["Si", 0.8333, 0.6667, 0.4056], ["Si", 0.8333, 0.1667, 0.4056], ["C", 0.1667, 0.6667, 0.3909], ["C", 0.3333, 0.0, 0.3909], ["C", 0.1667, 0.1667, 0.3909], ["C", 0.3333, 0.5, 0.3909], ["C", 0.5, 0.8333, 0.3909], ["C", 0.5, 0.3333, 0.3909], ["C", 0.6667, 0.6667, 0.3909], ["C", 0.8333, 0.0, 0.3909], ["C", 0.6667, 0.1667, 0.3909], ["C", 0.8333, 0.5, 0.3909], ["C", 0.0, 0.8333, 0.3909], ["C", 0.0, 0.3333, 0.3909], ["H", 0.1667, 0.6667, 0.3658], ["H", 0.3333, 0.0, 0.3658], ["H", 0.1667, 0.1667, 0.3658], ["H", 0.3333, 0.5, 0.3658], ["H", 0.5, 0.8333, 0.3658], ["H", 0.5, 0.3333, 0.3658], ["H", 0.6667, 0.6667, 0.3658], ["H", 0.8333, 0.0, 0.3658], ["H", 0.6667, 0.1667, 0.3658], ["H", 0.8333, 0.5, 0.3658], ["H", 0.0, 0.8333, 0.3658], ["H", 0.0, 0.3333, 0.3658], ["Si", 0.9908, 0.4928, 0.0008], ["Si", 0.1606, 0.8294, 0.0005], ["Si", 0.998, 0.9957, 0.0004], ["Si", 0.1666, 0.3344, 0.9999], ["Si", 0.3305, 0.6635, 0.0017], ["Si", 0.332, 0.1687, 0.0003], ["Si", 0.4999, 0.5009, 0.0005], ["Si", 0.6627, 0.8316, 1.0], ["Si", 0.4954, 0.9963, 0.9997], ["Si", 0.6637, 0.3277, 0.9983], ["Si", 0.8319, 0.6666, 0.9984], ["Si", 0.8294, 0.1632, 0.0004], ["C", 0.1616, 0.6622, 0.0144], ["C", 0.3293, 0.9984, 0.0139], ["C", 0.1638, 0.1651, 0.0142], ["C", 0.3325, 0.4993, 0.0156], ["C", 0.497, 0.8315, 0.0147], ["C", 0.5005, 0.3328, 0.0143], ["C", 0.6665, 0.6674, 0.0141], ["C", 0.8312, 0.9976, 0.0143], ["C", 0.6631, 0.163, 0.0145], ["C", 0.8273, 0.4971, 0.0138], ["C", 0.9973, 0.831, 0.0154], ["C", 0.997, 0.3301, 0.0145], ["Si", 0.1654, 0.6656, 0.059], ["Si", 0.3325, 0.9999, 0.0586], ["Si", 0.1662, 0.1663, 0.0587], ["Si", 0.3332, 0.4998, 0.0592], ["Si", 0.4998, 0.8331, 0.059], ["Si", 0.5007, 0.3334, 0.0586], ["Si", 0.667, 0.667, 0.0586], ["Si", 0.8329, 0.9994, 0.0588], ["Si", 0.6659, 0.1662, 0.0587], ["Si", 0.8316, 0.4993, 0.0584], ["Si", 0.9994, 0.8329, 0.059], ["Si", 0.9995, 0.3327, 0.0589], ["C", 0.1667, 0.5, 0.0735], ["C", 0.3333, 0.8333, 0.0735], ["C", 0.1667, 1.0, 0.0735], ["C", 0.3333, 0.3333, 0.0735], ["C", 0.5, 0.6667, 0.0735], ["C", 0.5, 0.1667, 0.0735], ["C", 0.6667, 0.5, 0.0735], ["C", 0.8333, 0.8333, 0.0735], ["C", 0.6667, 1.0, 0.0735], ["C", 0.8333, 0.3333, 0.0735], ["C", 0.0, 0.6667, 0.0735], ["C", 0.0, 0.1667, 0.0735], ["Si", 0.1667, 0.5, 0.1178], ["Si", 0.3333, 0.8333, 0.1178], ["Si", 0.1667, 1.0, 0.1178], ["Si", 0.3333, 0.3333, 0.1178], ["Si", 0.5, 0.6667, 0.1178], ["Si", 0.5, 0.1667, 0.1178], ["Si", 0.6667, 0.5, 0.1178], ["Si", 0.8333, 0.8333, 0.1178], ["Si", 0.6667, 1.0, 0.1178], ["Si", 0.8333, 0.3333, 0.1178], ["Si", 0.0, 0.6667, 0.1178], ["Si", 0.0, 0.1667, 0.1178], ["C", 0.1667, 0.6667, 0.1326], ["C", 0.3333, 0.0, 0.1326], ["C", 0.1667, 0.1667, 0.1326], ["C", 0.3333, 0.5, 0.1326], ["C", 0.5, 0.8333, 0.1326], ["C", 0.5, 0.3333, 0.1326], ["C", 0.6667, 0.6667, 0.1326], ["C", 0.8333, 0.0, 0.1326], ["C", 0.6667, 0.1667, 0.1326], ["C", 0.8333, 0.5, 0.1326], ["C", 0.0, 0.8333, 0.1326], ["C", 0.0, 0.3333, 0.1326], ["Si", 0.1667, 0.6667, 0.1768], ["Si", 0.3333, 0.0, 0.1768], ["Si", 0.1667, 0.1667, 0.1768], ["Si", 0.3333, 0.5, 0.1768], ["Si", 0.5, 0.8333, 0.1768], ["Si", 0.5, 0.3333, 0.1768], ["Si", 0.6667, 0.6667, 0.1768], ["Si", 0.8333, 0.0, 0.1768], ["Si", 0.6667, 0.1667, 0.1768], ["Si", 0.8333, 0.5, 0.1768], ["Si", 0.0, 0.8333, 0.1768], ["Si", 0.0, 0.3333, 0.1768], ["C", 1.0, 0.5, 0.1914], ["C", 0.1667, 0.8333, 0.1914], ["C", 0.0, 0.0, 0.1914], ["C", 0.1667, 0.3333, 0.1914], ["C", 0.3333, 0.6667, 0.1914], ["C", 0.3333, 0.1667, 0.1914], ["C", 0.5, 0.5, 0.1914], ["C", 0.6667, 0.8333, 0.1914], ["C", 0.5, 1.0, 0.1914], ["C", 0.6667, 0.3333, 0.1914], ["C", 0.8333, 0.6667, 0.1914], ["C", 0.8333, 0.1667, 0.1914], ["Si", 1.0, 0.5, 0.2357], ["Si", 0.1667, 0.8333, 0.2357], ["Si", 0.0, 0.0, 0.2357], ["Si", 0.1667, 0.3333, 0.2357], ["Si", 0.3333, 0.6667, 0.2357], ["Si", 0.3333, 0.1667, 0.2357], ["Si", 0.5, 0.5, 0.2357], ["Si", 0.6667, 0.8333, 0.2357], ["Si", 0.5, 1.0, 0.2357], ["Si", 0.6667, 0.3333, 0.2357], ["Si", 0.8333, 0.6667, 0.2357], ["Si", 0.8333, 0.1667, 0.2357], ["C", 0.1667, 0.6667, 0.2504], ["C", 0.3333, 0.0, 0.2504], ["C", 0.1667, 0.1667, 0.2504], ["C", 0.3333, 0.5, 0.2504], ["C", 0.5, 0.8333, 0.2504], ["C", 0.5, 0.3333, 0.2504], ["C", 0.6667, 0.6667, 0.2504], ["C", 0.8333, 0.0, 0.2504], ["C", 0.6667, 0.1667, 0.2504], ["C", 0.8333, 0.5, 0.2504], ["C", 0.0, 0.8333, 0.2504], ["C", 0.0, 0.3333, 0.2504], ["H", 0.1667, 0.6667, 0.2755], ["H", 0.3333, 0.0, 0.2755], ["H", 0.1667, 0.1667, 0.2755], ["H", 0.3333, 0.5, 0.2755], ["H", 0.5, 0.8333, 0.2755], ["H", 0.5, 0.3333, 0.2755], ["H", 0.6667, 0.6667, 0.2755], ["H", 0.8333, 0.0, 0.2755], ["H", 0.6667, 0.1667, 0.2755], ["H", 0.8333, 0.5, 0.2755], ["H", 0.0, 0.8333, 0.2755], ["H", 0.0, 0.3333, 0.2755], ["Hf", 0.8167, 0.3049, 0.9259], ["O", 0.36, 0.8631, 0.732], ["O", 0.7622, 0.7479, 0.8298], ["Hf", 0.146, 0.6338, 0.9356], ["Hf", 0.4883, 0.5103, 0.728], ["O", 0.9711, 0.3259, 0.8538], ["Hf", 0.809, 0.8854, 0.8622], ["O", 0.6236, 0.0952, 0.7951], ["O", 0.6633, 0.3054, 0.9593], ["Hf", 0.5882, 0.3265, 0.8656], ["O", 0.0544, 0.4527, 0.9066], ["O", 0.8521, 0.3276, 0.7343], ["O", 0.4839, 0.4998, 0.6816], ["O", 0.4818, 0.6887, 0.737], ["O", 0.9302, 0.6202, 0.8302], ["O", 0.0023, 0.6867, 0.7252], ["O", 0.1635, 0.2209, 0.9067], ["Hf", 0.4176, 0.0816, 0.7189], ["O", 0.3298, 0.78, 0.9089], ["Hf", 0.7425, 0.2919, 0.7775], ["O", 0.9164, 0.8853, 0.9072], ["O", 0.9437, 0.296, 0.79], ["O", 0.0504, 0.852, 0.7953], ["O", 0.9081, 0.0232, 0.788], ["Al", 0.1126, 0.7765, 0.8236], ["O", 0.1961, 0.3114, 0.8525], ["O", 0.7931, 0.4348, 0.8912], ["O", 0.1626, 0.6774, 0.8585], ["O", 0.1738, 0.2224, 0.7939], ["Hf", 0.6956, 0.9651, 0.7911], ["Hf", 0.3414, 0.3658, 0.9329], ["O", 0.2582, 0.0883, 0.7405], ["O", 0.4966, 0.505, 0.9627], ["O", 0.7054, 0.3584, 0.8257], ["O", 0.1782, 0.5589, 0.744], ["O", 0.6639, 0.8332, 0.6785], ["O", 0.7775, 0.0251, 0.8371], ["Hf", 0.5423, 0.858, 0.7085], ["Hf", 0.836, 0.9945, 0.9325], ["O", 0.3435, 0.1864, 0.9616], ["Hf", 0.1726, 0.6784, 0.7083], ["O", 0.5737, 0.2233, 0.7434], ["Hf", 0.3681, 0.3858, 0.8183], ["Hf", 0.1528, 0.159, 0.7073], ["O", 0.3411, 0.695, 0.6799], ["O", 0.1755, 0.916, 0.8534], ["O", 0.2844, 0.0061, 0.9047], ["Hf", 0.3433, 0.7002, 0.7772], ["O", 0.1816, 0.3456, 0.9623], ["Hf", 0.7251, 0.5584, 0.8094], ["Al", 0.986, 0.8123, 0.9373], ["O", 0.6243, 0.1728, 0.9035], ["Hf", 0.8138, 0.4921, 0.7158], ["O", 0.687, 0.3553, 0.6808], ["Hf", 0.9674, 0.5081, 0.8621], ["Al", 0.0709, 0.3028, 0.8872], ["Hf", 0.2185, 0.1139, 0.8716], ["O", 0.1403, 0.8109, 0.9619], ["Al", 0.9884, 0.8225, 0.7], ["O", 0.8257, 0.1573, 0.9617], ["O", 0.1581, 0.8389, 0.6798], ["O", 0.8929, 0.1719, 0.9058], ["O", 0.0181, 0.9899, 0.6764], ["O", 0.5613, 0.4821, 0.8473], ["O", 0.45, 0.2914, 0.9041], ["O", 0.8447, 0.6799, 0.9606], ["O", 0.5025, 0.0051, 0.6811], ["O", 0.6853, 0.5611, 0.7281], ["Hf", 0.4837, 0.7409, 0.9253], ["O", 0.9779, 0.4809, 0.9619], ["O", 0.3854, 0.2116, 0.8416], ["O", 0.9874, 0.9771, 0.9616], ["O", 0.0512, 0.7224, 0.9093], ["O", 0.6667, 0.8679, 0.9001], ["O", 0.0136, 0.518, 0.6806], ["O", 0.5224, 0.4715, 0.7855], ["O", 0.3918, 0.5476, 0.9091], ["Hf", 0.9937, 0.1861, 0.8239], ["O", 0.1614, 0.3082, 0.6782], ["O", 0.851, 0.6746, 0.6785], ["O", 0.6582, 0.8417, 0.9608], ["O", 0.2826, 0.3481, 0.7359], ["O", 0.6964, 0.0066, 0.738], ["O", 0.0071, 0.1907, 0.7328], ["O", 0.2421, 0.7677, 0.8004], ["O", 0.5306, 0.7793, 0.798], ["Al", 0.84, 0.167, 0.7193], ["O", 0.8271, 0.154, 0.6796], ["O", 0.9905, 0.9345, 0.7302], ["Hf", 0.0752, 0.0063, 0.7717], ["Hf", 0.1263, 0.3649, 0.7615], ["O", 0.4851, 0.9927, 0.9614], ["O", 0.7979, 0.4984, 0.7716], ["O", 0.3341, 0.1602, 0.6817], ["Al", 0.2152, 0.8293, 0.8844], ["Hf", 0.4584, 0.1245, 0.9318], ["O", 0.3262, 0.6677, 0.9627], ["O", 0.0153, 0.0411, 0.8536], ["O", 0.2767, 0.4989, 0.7957]]}, "definitions": "The barrier for holes is the channel's valence edge less the insulator's, and that for electrons is the insulator's conduction edge less the channel's. By our own rule, the glass's valence edge passes over one filled level for every 20 anions, which in oxides usually puts it 0.2 to 0.7 eV under the highest, and with nitrogen can put it further. Its conduction edge passes over up to as many empty levels that are spread over fewer than ten atoms.", "run_times": ["r²SCAN and HSE06 on the channel's crystal (8 atoms): 8 s on 16 vCPUs (Intel Xeon).", "melt, quench and vibrations of the glass with PET-MAD, 6 runs (116 atoms): 1,861 to 2,797 s each on 4 vCPUs (AMD EPYC).", "r²SCAN relaxation of the glass in the DFT code, 6 runs (116 atoms): 190 to 754 s each on 16 vCPUs (AMD EPYC, Intel Xeon).", "levels of the glass in the DFT code, once with HSE06 and twice with dielectric-dependent PBE0, 6 runs (116 atoms): 586 to 992 s each on 16 vCPUs (AMD EPYC, Intel Xeon).", "melt and quench of the insulator on the channel with PET-MAD, 10 runs (267 atoms): 998 to 1,967 s each on 16 vCPUs (AMD EPYC).", "r²SCAN relaxation of the stack in the DFT code, 10 runs (363 atoms): 202 to 383 s each on 16 vCPUs (AMD EPYC, Intel Xeon)."]}